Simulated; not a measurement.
{"formula": "In4I3Cl2", "space_group": "C2/m", "property": "relaxed structure and formation energy", "method": {"name": "r²SCAN+rVV10", "program": "our DFT code"}, "notes": ["A learned potential took the relaxation's first steps, and DFT finished it. No distortion of lower symmetry was looked for, except any that an order of spins or orbitals brings, so the crystal may be unstable against one.", "The values with spin–orbit coupling rest on a further run, with no atom moved. All the others leave it out. In our tests on six compounds, our DFT code and VASP differed by 0.01 eV per atom on average in the coupling's effect on the formation energy.", "The hull is built from a list of measured and predicted phases of these elements, in the same method. Most of those were relaxed by a learned potential and then loosely by DFT, which in a few left the potential's cell as it was.", "The states at the Fermi level are averaged over about 0.1 eV.", "A label such as In1 counts that element's sites, in the structure's order.", "The formation energy is relative to fcc In, solid I₂ and Cl₂ molecules.", "Our list of phases has no other structure of this formula, so none was compared."], "structure": {"cell": {"a": 14.868, "b": 4.466, "c": 10.629, "beta": 120.72}, "sites": [["In", "4i", 0.0945, 0, 0.4456], ["In", "4i", 0.323, 0, 0.9065], ["I", "2a", 0, 0, 0], ["I", "4i", 0.3606, 0, 0.2605], ["Cl", "4i", 0.3236, 0, 0.6489]], "relaxed_in": "r²SCAN+rVV10", "before_relaxation": {"source": "a calculated one from the Alexandria database", "space_group": "C2/m", "cell": {"a": 15.44, "b": 4.521, "c": 11.009, "beta": 121.06}, "sites": [["In", "4i", 0.1014, 0, 0.457], ["In", "4i", 0.3269, 0, 0.9054], ["I", "2a", 0, 0, 0], ["I", "4i", 0.3554, 0, 0.2491], ["Cl", "4i", 0.3252, 0, 0.649]]}}, "values": {"formation_energy_eV_per_atom": -0.704, "energy_above_hull_meV_per_atom": 83, "cohesive_energy_eV_per_atom": 2.66, "band_gap_eV": 0.0, "states_at_fermi_level_per_eV_per_atom": 0.34, "unenhanced_sommerfeld_coefficient_mJ_per_K2_per_mol_of_atoms": 0.8, "density_g_per_cm3": 4.99, "volume_Å3_per_atom": 33.71, "magnetic_order": "none", "formation_energy_with_spin_orbit_eV_per_atom": -0.694, "band_gap_with_spin_orbit_eV": 0.0, "states_at_fermi_level_with_spin_orbit_per_eV_per_atom": 0.35, "dimensions_of_bonding": 3, "is_polar": false, "nearest_neighbours_Å": {"In–Cl": 2.74, "In–I": 3.2}, "neighbours": {"In1": "3 Cl (2 at 2.95 and 1 at 2.96 Å), 1 In at 3.54 Å and 4 I (2 at 3.61 and 2 at 3.74 Å) [1 more I at 4.20 Å]", "In2": "1 Cl at 2.74 Å and 5 I (2 at 3.20, 2 at 3.26 and 1 at 3.51 Å) [InClI₅ octahedron, angles 83 to 102°]", "I1": "4 In at 3.20 Å", "I2": "7 In at 3.26 to 3.74 Å", "Cl": "4 In (1 at 2.74, 2 at 2.95 and 1 at 2.96 Å)"}, "lowest_mixture_of_other_formulas": [{"formula": "InI", "space_group": "Cmcm", "share_of_atoms": 0.667, "formation_energy_eV_per_atom": -0.522, "structure_is_from": "the Materials Project"}, {"formula": "InCl3", "space_group": "C2/m", "share_of_atoms": 0.185, "formation_energy_eV_per_atom": -1.461, "structure_is_by_analogy": true}, {"formula": "In7Cl9", "space_group": "Pa-3", "share_of_atoms": 0.148, "formation_energy_eV_per_atom": -1.137, "structure_is_from": "the Materials Project"}], "energy_above_that_mixture_meV_per_atom": 83}, "notes_on_the_results": {"notes": ["Through its 4 I and 3 Cl, In1 shares faces with 4 In, edges with 5 In, and corners with 10 In. Through its 5 I and 1 Cl, In2 shares a face with 1 In, edges with 6 In, and corners with 12 In (In–Cl/I–In 99 to 180°).", "No lower state came from starting with parallel or opposed spins."], "on_the_method": {"known_error": "On compounds with a large volume per atom in our tests, it missed measured formation enthalpies by 0.06 eV per atom and volumes by 1.7% on average. Its competing phases and elements may have used any of our builds. Put on one zero, their energies agreed within 0.13 meV per atom in nine of ten, but about one magnetic run in fifty ended in another state."}}, "run_times": {"relaxation_and_ground_state": ["The learned potential PET-MAD, first guess at the structure, which DFT may not use (9 atoms): 14 s on 4 vCPUs (AMD EPYC).", "Our DFT code, r²SCAN+rVV10 single point, 4 runs (9 atoms): from 9 s (80 k-points, light settings) to 20 s (36 k-points, spin-polarised) on 4 vCPUs (Intel Xeon), summing to 55 s.", "Our DFT code, r²SCAN+rVV10 single point, 7 runs (spin-polarised, light settings): from 10 s (9 atoms, 81 k-points) to 20 s (18 atoms, 40 k-points) on 16 vCPUs (Intel Xeon), summing to 1.7 min.", "Our DFT code, r²SCAN+rVV10 relaxation, 2 runs (9 atoms): 33 s (300 k-points, 6 steps) and 40 s (144 k-points, 11 steps) on 16 vCPUs (Intel Xeon).", "Our DFT code, r²SCAN+rVV10 single point with band energies (9 atoms, 144 k-points, bands at 232 k-points): 27 s on 16 vCPUs (Intel Xeon).", "Our DFT code, r²SCAN+rVV10 single point with density of states (9 atoms, 81 k-points, 648-point k-mesh for the density of states): 16 s on 16 vCPUs (Intel Xeon).", "Our DFT code, r²SCAN+rVV10+SOC single point with density of states (9 atoms, 81 k-points, 648-point k-mesh for the density of states): 51 s on 16 vCPUs (Intel Xeon).", "Together these used 77 vCPU-minutes."]}}